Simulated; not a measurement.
{"step": "Ni(CO)* → Ni* + CO*", "face": "NiAl(110)", "about": "Part of a network of reactions for the thermal atomic layer deposition of NiAl on itself. The slab was cut from the crystal at rev-vdW-DF2's lattice (a = 2.881 Å), and is 6.2 Å thick, with its lowest 50% of atoms held and Al and Ni outermost. In rev-vdW-DF2 it had the lowest surface energy of 8 endings of 5 low-index faces that aren't polar, each in its smallest cell, at chemical potentials midway between those of the film's equilibria with its two neighbouring solids. In rev-vdW-DF2's tests of this slab with Cl, CO and an adatom, a finer k-mesh than the energies' moved an energy of adsorption by up to 0.02 eV (1.2%), a wider cell (where the site was the same) by 0.01 eV (1.1%), and more held layers by 0.04 eV (2.9%), where the percentages are of those energies' mean size.", "method": "Plane-wave PAW DFT in our DFT code. rev-vdW-DF2 made the structures and vibrations, from starts that learned potentials proposed, and r²SCAN+rVV10, optB88-vdW and RPBE are single points on those structures. optB88-vdW is close kin to rev-vdW-DF2, so their agreement shows little, and RPBE has no dispersion, so it binds large fragments too weakly. A star marks what is adsorbed. Each fragment is alone in its cell on a clean face, where a film that grows is crowded and rough. Energies are electronic, with no zero-point energy unless they say so. The slab is Al32Ni32, with its lowest 32 atoms held, in a cell of 0.94 nm² by 22.5 Å, with a dipole correction. Its k-mesh is 2×2 shifted for structures and 3×3 for energies, which are extrapolated from a Gaussian smearing of 0.2 eV. Each energy had a search for lower electronic states. rev-vdW-DF2's also tested for a magnet, and the other methods have spin only where it found one. Wavenumbers are with the slab held still, so by the reduced mass the stretch of a bond to one of its atoms is too low, by up to about half where that atom is much the lighter. Reactants and products are each at their lowest found, and apart, from runs that aren't among those timed here. Atoms count as bonded within 1.22 times the sum of their covalent radii plus 0.1 Å, and hollows of different stacking aren't told apart.", "search": "The learned potential PET-MAD began 18 scans and 40 guesses with the bonds half made, and refined the lowest, which it also tried at 24 other places. Another learned potential climbed from 32 copies of the lowest tops. DFT tried 3 of the lowest paths, and a lower one may exist. Moves between sites and conformers are taken to be faster than the step. One calculator jumped between all these structures, which is the likely cause of any warning on its trajectory's energy.", "known_errors": ["Against 15 barriers of small molecules on Ru, Rh, Ir and NiAl, derived from measurements (three are those of functionals that match molecular beams, one of them RPBE), the mean absolute error was 0.41 eV (46% of the mean size) in rev-vdW-DF2, 0.50 (55%) in r²SCAN+rVV10, 0.35 (39%) in optB88-vdW and 0.16 (18%) in RPBE. On average rev-vdW-DF2 put the 7 from the gas 0.56 eV (77%) too low, the 5 splittings on the surface 0.29 eV (31%) too low and the 3 recombinations 0.28 eV (22%) too high. In rev-vdW-DF2, 29 differences between them of over 0.2 eV (0.87 on average) were 58% off, and 86% had the right sign. So rev-vdW-DF2 missed our pass mark (0.2 eV and 25%, with differences under 50% off and 85% right in sign). RPBE met it. Trends between faces are barely tested. No measured case had a halogen, a precursor or a large ligand, or was on Mo or a silicide.", "In all 26 whole reactions that were checked against tabulated enthalpies (of metal halides, carbonyls and RuO₄), all four methods put the way from the gaseous precursor to the film too far uphill, by a mean 1.6 to 1.9 eV a molecule (47% to 57% of the mean size). Their spread doesn't show this error, and how it's shared among the steps is unknown.", "A random 162 steps were searched again on PET-MAD alone, about three times as hard and from another seed. In rev-vdW-DF2 its top was over 0.1 eV lower (about 14% of a typical barrier) in 24, and that much higher in 11. Only 10 of the lower ones were converged saddles that lead to the products, and those were at most 0.5 eV lower.", "As a test of the program alone, VASP made r²SCAN+rVV10 single points on the same structures for 1099 steps of smaller fragments without spin. Its barriers differed from our DFT code's by a mean 0.004 eV (0.6% of their mean size), and by at most 0.03."], "outcome": "The top is a saddle that was converged on DFT's forces, with a negative curvature along its mode. DFT relaxations from its two sides gave the structures before and after it. Those could stop at 0.05 eV/Å, so either may be a shelf and no true minimum.", "top_above_the_reactants_eV": {"rev-vdW-DF2": 0.68, "r²SCAN+rVV10": 0.65, "optB88-vdW": 0.73, "RPBE": 0.85, "range": "0.20 eV, 27% of their mean size (0.08 eV without RPBE)"}, "reaction_energy_eV": {"rev-vdW-DF2": 0.45, "r²SCAN+rVV10": 0.44, "optB88-vdW": 0.48, "RPBE": 0.55, "range": "0.11 eV, 23% of their mean size (0.04 eV without RPBE)", "signs": "agree"}, "rates": {"about": "By transition-state theory, at kT/h over the highest in free energy of the top and the two sides, with no tunnelling, diffusion or count of equivalent paths. Where two fragments meet, a constant is per site, and is to be multiplied by both coverages. The adsorbate's atoms vibrate harmonically on a rigid slab, with imaginary modes and those under 50 cm⁻¹ raised to that, which understates the entropy of what is loosely bound.", "°C": [200, 300, 400], "forward": {"rev-vdW-DF2_zero_point_change_to_the_top_eV": -0.02, "rev-vdW-DF2_prefactor_over_the_top_at_300_°C_per_s": "1.2e+12", "log10_rate_constant_per_s": {"rev-vdW-DF2": [5.1, 6.3, 7.2], "r²SCAN+rVV10": [5.4, 6.6, 7.4], "optB88-vdW": [4.5, 5.9, 6.8], "RPBE": [3.2, 4.8, 5.9], "range": [2.2, 1.8, 1.5], "range_without_RPBE": [0.9, 0.7, 0.6]}}, "backward": {"rev-vdW-DF2_zero_point_change_to_the_top_eV": -0.02, "rev-vdW-DF2_prefactor_over_the_top_at_300_°C_per_s": "2.0e+12", "log10_rate_constant_per_s": {"rev-vdW-DF2": [10.1, 10.5, 10.8], "r²SCAN+rVV10": [10.3, 10.7, 10.9], "optB88-vdW": [9.8, 10.3, 10.6], "RPBE": [9.3, 9.9, 10.2], "range": [1.0, 0.8, 0.7], "range_without_RPBE": [0.5, 0.4, 0.3]}}}, "in_rev-vdW-DF2": {"apart": {"Ni(CO)*": "Ni to 2 Al and 2 Ni", "Ni*": "Ni to 2 Al and 2 Ni", "CO*": "C to 1 Ni"}, "along_the_path": {"before": {"eV_against_the_top_on_the_structures_mesh": -0.55, "parting_Ni1–C2_Å": 1.85, "bonded": "Ni to 2 Al and 2 Ni; C to 1 Ni"}, "top": {"eV_against_the_top_on_the_structures_mesh": 0.0, "parting_Ni1–C2_Å": 2.75, "bonded": "Ni to 2 Al and 2 Ni; C to 1 Ni"}, "after": {"eV_against_the_top_on_the_structures_mesh": -0.12, "parting_Ni1–C2_Å": 3.17, "bonded": "Ni to 2 Al and 2 Ni; C to 2 Ni"}}, "at_the_top": {"bonds_to_the_slab_Å": {"Ni1–Ni(s)": [2.28, 2.34], "Ni1–Al(s)": [2.44, 2.44], "C2–Ni(s)": [1.77]}, "own_bonds_Å": {"C2–O3": 1.17}, "bader_charge_e": -1.0, "bader_charges_e": {"Ni1": -0.59, "C2": 0.68, "O3": -1.09}, "work_function_eV": {"clean": 4.89, "with_it": 4.83}, "d_band_centre_of_the_bonded_atoms_when_clean_eV": -1.53, "largest_move_of_a_slab_atom_Å": 0.41, "wavenumbers_cm-1": "142i 70 113 163 188 206 337 414 1876", "structure_Å": "Ni1 0.00 0.00 1.45; C2 -1.62 -2.21 1.59; O3 -1.85 -2.47 2.71; Al(s) -1.68 1.08 0.04; Al(s) 1.58 -1.22 0.04; Ni(s) 0.92 1.30 -0.18; Ni(s) -1.08 -1.53 0.05"}}, "run_times": ["a search for a fragment's poses with the learned potential PET-MAD (67 atoms): 442 s on 16 vCPUs (AMD EPYC).", "a search for a step's saddles with the learned potential PET-MAD (67 atoms): 1,257 s on 16 vCPUs (AMD EPYC).", "rev-vdW-DF2 search for a saddle and its ends in our DFT code, with the learned potential PET-MAD choosing the steps (67 atoms): 1,791 s on 16 vCPUs (AMD EPYC).", "rev-vdW-DF2 relaxation of a slab in our DFT code (64 atoms): 23 s on 16 vCPUs (AMD EPYC).", "rev-vdW-DF2 single point on a slab in our DFT code, with a search for lower electronic states, 3 runs (64 to 67 atoms): 11 to 163 s each on 16 vCPUs (AMD EPYC).", "r²SCAN+rVV10 single point on a slab in our DFT code, with a search for lower electronic states, 2 runs (64 to 67 atoms): 71 to 89 s each on 16 vCPUs (AMD EPYC).", "optB88-vdW single point on a slab in our DFT code, with a search for lower electronic states, 2 runs (64 to 67 atoms): 18 to 41 s each on 16 vCPUs (AMD EPYC).", "RPBE single point on a slab in our DFT code, with a search for lower electronic states, 2 runs (64 to 67 atoms): 17 to 33 s each on 16 vCPUs (AMD EPYC).", "searches for saddles and their ends with a learned potential, and not DFT (67 atoms): 28 s on one shared H100.", "rev-vdW-DF2 force constants of an adsorbate by finite differences in our DFT code (67 atoms): 188 s on 16 vCPUs (AMD EPYC)."]}